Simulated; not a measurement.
{"material": "amorphous In₁₁Te₈₉", "family": "selector and phase-change alloys", "design": {"base": "Te", "second": "In", "second_percent": 11, "third": null, "third_percent": 0, "fourth": null, "fourth_percent": 0}, "nominal_atomic_percent": {"In": 11.0, "Te": 89.0}, "method": "One cell of this glass, which learned potentials quenched from the melt and DFT then relaxed. One cell's values scatter about the glass's. The melts were cooled under a load, which was chosen to bring six trial glasses near their measured densities. So fast a quench leaves more disorder than a real glass has, and the composition may really crystallise or unmix. VASP then calculated the cells in r²SCAN+rVV10 at one k-point, without spin. A cell counts as relaxed if no force is over 0.15 eV/Å. A learned potential proposes how the ions follow a strain or a field, and directions in which it slides are pinned. That can leave one cell's modulus a fifth too high. The moduli are Voigt's averages, an upper bound. Neighbours are counted within 0.4 Å of the sum of their covalent radii but not across four-membered rings, and their means are over the atoms. The mean bond length averages each kind of bond's median. The formation energy is from the elements' crystals and molecules, whose runs had their own cutoff and k-meshes, with no correction. The electrons' responses are plain r²SCAN's. The spectrum is of independent electrons on a finer mesh, with the empty bands raised by HSE06's shift. Tauc's line is fitted where α is 100,000 to 400,000 per cm. The index is at 1550 nm, from that spectrum alone. The index leaves out the defects' absorption, below the Tauc gap or under 0.25 eV in r²SCAN. A nearly gapless cell's index can be a fifth from the others'.", "check_against_measurements": {"summary": "Against measurements on chalcogenide films and glasses, this method's mean error, and its root-mean-square error in a change, were: density 3% low and 4% (32 cases, and 1 with no value); Young's modulus 14% low and 20% (32 cases); index 7% high and 11% (18 cases); dielectric constant κ 4% high and 24% (8 cases, and 2 with no value); Tauc gap 22% low and 29% (27 cases). Over amorphous materials of all sorts, they were 1% high and 2% for 50 bond lengths, and 1% high and 13% for 53 coordination numbers. Between like materials the Tauc gap did no better than predicting no change. There were too few cases to judge dielectric constant κ. No formation energy or thermal conductivity was compared.", "properties": {"density": {"bar": "met", "least_change_taken_as_resolved": "10%"}, "Young's modulus": {"bar": "missed, with an error in a change of 20%, against a bar of 13% and 44% for predicting no change", "least_change_taken_as_resolved": "22%"}, "refractive index": {"bar": "missed, with an error in a change of 11%, against a bar of 3.5% and 22% for predicting no change", "least_change_taken_as_resolved": "13%"}, "mean bond length": {"bar": "missed, with an error in a change of 2.7% among films, against a bar of 2% and 22% for predicting no change", "least_change_taken_as_resolved": "4%"}, "mean coordination number": {"bar": "missed, with an error in a change of 13% (15% among films), against a bar of 10% and 69% for predicting no change", "least_change_taken_as_resolved": "17%"}}, "failed": {"Tauc gap, between like materials": "an error in a change of 29%, against a bar of 9% and 24% for predicting no change"}}, "atoms_in_the_cell": {"In": 10, "Te": 87}, "density_g_per_cm3": 5.761, "youngs_modulus_gpa": 21.199, "mean_coordination": 2.722, "mean_bond_length_angstrom": 2.883, "formation_energy_ev_per_atom": 0.007, "bulk_modulus_gpa": 17.694, "shear_modulus_gpa": 8.151, "failures": [], "structure_from_the_learned_potential": {"cubic_cell_side_angstrom": 15.074, "positions_angstrom": {"In": [[8.828, 5.102, 2.796], [6.088, 3.696, 5.015], [14.657, 10.579, 8.04], [10.383, 1.642, 14.987], [3.944, 12.589, 0.758], [7.229, 0.984, 2.585], [4.638, 1.451, 10.665], [14.122, 6.692, 6.759], [12.118, 13.536, 5.75], [1.637, 0.474, 13.846]], "Te": [[7.23, 7.365, 3.821], [10.437, 8.293, 8.839], [4.479, 10.598, 9.75], [8.601, 1.757, 9.921], [1.96, 10.199, 6.603], [0.079, 6.078, 12.756], [0.155, 8.583, 3.295], [8.276, 11.437, 13.932], [4.64, 12.582, 7.684], [6.056, 8.648, 8.539], [11.307, 2.221, 8.586], [13.694, 12.275, 2.006], [5.093, 1.358, 6.198], [1.625, 7.512, 9.771], [6.833, 2.714, 12.269], [7.635, 11.525, 2.064], [8.574, 8.47, 14.561], [8.965, 7.659, 6.294], [5.176, 6.283, 5.356], [9.71, 9.111, 2.054], [14.432, 4.896, 8.951], [8.188, 15.022, 0.189], [2.496, 4.165, 8.478], [9.541, 1.356, 4.254], [4.382, 0.275, 0.058], [11.606, 11.479, 3.8], [0.338, 13.893, 11.703], [11.371, 6.847, 2.852], [8.907, 3.784, 5.569], [14.632, 6.202, 0.439], [4.633, 3.543, 13.995], [5.191, 6.389, 14.724], [3.788, 11.439, 3.328], [2.715, 7.379, 13.954], [5.174, 3.404, 8.482], [11.877, 13.582, 9.953], [11.704, 8.286, 13.22], [5.042, 10.755, 14.004], [4.862, 14.049, 12.346], [14.962, 4.318, 3.216], [9.085, 10.442, 5.905], [13.774, 2.833, 7.052], [8.634, 5.522, 14.945], [12.211, 1.538, 11.76], [14.812, 2.018, 0.195], [3.089, 8.91, 2.422], [0.952, 11.37, 13.084], [12.706, 6.456, 11.461], [0.399, 11.384, 4.527], [15.012, 9.602, 10.646], [1.176, 12.993, 0.288], [9.489, 13.888, 6.659], [10.604, 3.598, 12.965], [2.029, 3.667, 1.256], [2.249, 13.157, 9.579], [1.538, 13.927, 5.536], [12.731, 0.155, 14.253], [6.624, 10.984, 4.733], [2.517, 2.831, 12.206], [0.533, 0.406, 3.533], [6.4, 14.634, 8.632], [14.005, 9.646, 1.036], [5.746, 9.053, 1.056], [13.914, 13.322, 7.935], [11.687, 10.664, 11.668], [1.676, 7.044, 5.867], [12.647, 9.038, 6.784], [7.171, 13.041, 10.94], [10.015, 11.963, 8.598], [11.05, 11.938, 14.039], [3.353, 1.496, 2.557], [7.99, 8.439, 10.524], [12.96, 0.8, 4.489], [9.372, 14.715, 11.63], [10.889, 5.086, 8.82], [9.908, 13.338, 2.22], [5.414, 14.491, 3.986], [10.98, 3.075, 2.261], [6.329, 3.578, 2.213], [3.821, 7.758, 11.366], [1.686, 4.215, 5.472], [11.728, 5.423, 0.273], [7.391, 5.582, 11.336], [0.108, 1.52, 10.301], [8.08, 4.803, 8.755], [2.334, 0.812, 8.739], [12.683, 4.798, 5.184]]}}, "structure_relaxed_by_dft": {"cubic_cell_side_angstrom": 15.227, "positions_angstrom": {"In": [[8.849, 5.159, 2.704], [6.101, 3.698, 5.015], [14.716, 10.718, 8.037], [10.598, 1.697, 0.047], [3.815, 12.641, 0.728], [7.574, 0.949, 2.839], [4.707, 1.468, 10.725], [14.323, 6.782, 6.997], [12.253, 13.626, 5.65], [1.655, 0.452, 14.021]], "Te": [[7.257, 7.426, 3.806], [10.39, 8.371, 8.841], [4.502, 10.775, 9.795], [8.674, 1.793, 10.012], [1.924, 10.402, 6.666], [15.215, 6.528, 12.955], [0.441, 8.541, 3.293], [8.379, 11.637, 13.98], [4.616, 12.815, 7.815], [5.922, 8.719, 8.64], [11.454, 2.379, 8.894], [13.667, 11.974, 1.964], [5.192, 1.286, 6.204], [1.51, 7.826, 9.899], [6.845, 2.79, 12.392], [7.809, 11.674, 1.998], [8.642, 8.575, 14.546], [8.916, 7.675, 6.214], [5.031, 6.27, 5.028], [9.988, 9.358, 2.05], [14.844, 5.213, 9.362], [8.428, 15.183, 0.372], [2.756, 4.237, 8.734], [9.907, 1.628, 4.47], [4.458, 0.143, 0.08], [11.567, 11.281, 3.828], [0.279, 14.036, 11.847], [11.371, 6.982, 2.812], [8.923, 4.004, 5.594], [14.783, 5.883, 0.479], [4.635, 3.549, 14.082], [5.176, 6.484, 14.781], [3.877, 11.558, 3.299], [2.685, 7.613, 14.16], [5.377, 3.345, 8.528], [12.063, 13.727, 10.003], [11.655, 8.538, 13.437], [5.074, 10.969, 14.022], [4.929, 14.143, 12.369], [15.142, 4.16, 3.552], [9.093, 10.521, 6.068], [14.051, 3.004, 7.706], [8.683, 5.648, 15.029], [12.287, 1.58, 11.94], [15.034, 1.996, 0.349], [3.133, 8.993, 2.543], [0.839, 11.566, 13.234], [12.678, 6.547, 11.778], [0.407, 11.513, 4.531], [14.912, 9.825, 10.707], [1.056, 13.106, 0.338], [9.626, 13.975, 6.62], [10.609, 3.578, 13.178], [2.075, 3.629, 1.448], [2.21, 13.429, 9.711], [1.339, 14.066, 5.505], [12.897, 0.2, 14.487], [6.834, 11.107, 4.671], [2.532, 2.829, 12.354], [0.703, 0.215, 3.141], [6.557, 14.782, 8.728], [14.268, 9.41, 1.048], [5.985, 9.076, 0.671], [14.053, 13.526, 7.897], [11.779, 10.814, 11.709], [1.734, 7.123, 6.114], [12.733, 9.079, 6.81], [7.293, 13.276, 11.097], [10.129, 12.224, 8.716], [11.137, 12.157, 14.04], [3.435, 1.367, 2.585], [7.95, 8.524, 10.53], [12.869, 15.13, 3.394], [9.576, 14.986, 11.769], [10.941, 5.354, 8.982], [10.056, 13.403, 2.309], [5.651, 14.573, 4.089], [11.197, 3.252, 2.352], [6.451, 3.432, 2.204], [3.723, 7.875, 11.56], [1.794, 4.283, 5.859], [11.937, 5.598, 0.344], [7.311, 5.62, 11.418], [0.143, 1.586, 10.407], [8.186, 4.88, 8.889], [2.38, 0.956, 8.824], [13.014, 4.688, 5.544]]}}, "run_times": ["melt and quench on a learned NEP in LAMMPS, and an anneal on PET-MAD-S 1.6, 6 runs (97 to 104 atoms): 991 to 1,541 s each on 4 vCPUs (AMD EPYC, Intel Xeon).", "r²SCAN+rVV10 relaxation in VASP, 6 runs (97 to 104 atoms): 1,132 to 2,951 s each on 16 vCPUs (AMD EPYC, Intel Xeon).", "r²SCAN response to a field in VASP (104 atoms): 4,052 s on 16 vCPUs (AMD EPYC).", "r²SCAN+rVV10 elastic constants in VASP, 6 runs (97 to 104 atoms): 820 to 1,679 s each on 16 vCPUs (AMD EPYC, Intel Xeon).", "HSE06 levels in VASP, 4 runs (97 to 104 atoms): 203 to 290 s each on 16 vCPUs (AMD EPYC).", "r²SCAN optical spectrum in VASP, 4 runs (97 to 104 atoms): 602 to 1,760 s each on 16 vCPUs (AMD EPYC).", "r²SCAN response to a field in VASP, with no result, 3 runs: 102 to 161 s each on 16 vCPUs (AMD EPYC, Intel Xeon)."]}